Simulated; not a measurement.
{"formula": "Co13Ni3", "space_group": "Amm2", "property": "electric field gradients and quadrupole couplings", "method": {"name": "r²SCAN", "program": "our DFT code", "known_error": "In our tests on 74 crystals, none a known magnet or with a U, 83 quadrupole couplings lay typically 10% from the measured ones, but small ones can be far off, and in four salts with nearly degenerate d orbitals Fe's Mössbauer splittings were mostly 1.6 to 3 times too large."}, "notes": ["The gradients are for atoms at rest. Vzz is the tensor's principal value of largest size. A coupling is the size of eQVzz/h, for the isotope's tabulated quadrupole moment Q (Stone, IAEA, INDC(NDS)-0833, 2021). A site's number counts its element's sites in the structure's order.", "The gradients are those of the magnetic state, whose order, uneven filling of the orbitals or slight distortion can give a site a gradient or an asymmetry that the structure's symmetry forbids. Where it makes a site's atoms differ, the largest is given. An NQR line leaves out the hyperfine field of that order, which would split it.", "The remaining notes are on the crystal's structure and ground state.", "r²SCAN puts the magnetic metals Cr, Fe and Co too low in energy beside many of their compounds, so one that has been made can seem unstable, most of all where that element is among its competing phases.", "r²SCAN can give a metal moments that are too large, or that the real one lacks, and can choose the wrong order."], "caution": "Some of these results are doubtful; see the notes after them.", "structure": {"cell": {"a": 4.94, "b": 8.02, "c": 8.581}, "sites": [["Co", "2a", 0, 0, 0.0022], ["Co", "2a", 0, 0, 0.5021], ["Co", "2b", 0.5, 0, 0.5], ["Co", "4c", 0.2523, 0, 0.2487], ["Co", "4d", 0, 0.2508, 0.1675], ["Co", "4e", 0.5, 0.25, 0.1652], ["Co", "8f", 0.2498, 0.2501, 0.4162], ["Ni", "2b", 0.5, 0, 1], ["Ni", "4c", 0.2508, 0, 0.7508]], "relaxed_in": "r²SCAN", "starting_structure": "a calculated one from the Alexandria database"}, "values": {"sites": {"Co1": {"Vzz_1e21_V_per_m2": -2.45, "asymmetry": 0.0, "Vzz_axis": "along b", "isotope": "59Co", "quadrupole_coupling_size_MHz": 24.9, "highest_NQR_line_MHz": 5.34}, "Co2": {"Vzz_1e21_V_per_m2": -0.66, "asymmetry": 0.73, "Vzz_axis": "along b", "isotope": "59Co", "quadrupole_coupling_size_MHz": 6.7, "highest_NQR_line_MHz": 1.36}, "Co3": {"Vzz_1e21_V_per_m2": -2.7, "asymmetry": 0.18, "Vzz_axis": "along b", "isotope": "59Co", "quadrupole_coupling_size_MHz": 27.4, "highest_NQR_line_MHz": 5.85}, "Co4": {"Vzz_1e21_V_per_m2": 1.14, "asymmetry": 0.13, "Vzz_axis": "along its bonds to Co and Ni", "isotope": "59Co", "quadrupole_coupling_size_MHz": 11.6, "highest_NQR_line_MHz": 2.48}, "Co5": {"Vzz_1e21_V_per_m2": -1.33, "asymmetry": 0.98, "isotope": "59Co", "quadrupole_coupling_size_MHz": 13.5, "highest_NQR_line_MHz": 2.6}, "Co6": {"Vzz_1e21_V_per_m2": 1.9, "asymmetry": 0.73, "Vzz_axis": "towards a neighbouring Ni", "isotope": "59Co", "quadrupole_coupling_size_MHz": 19.3, "highest_NQR_line_MHz": 3.91}, "Co7": {"Vzz_1e21_V_per_m2": -1.15, "asymmetry": 0.78, "Vzz_axis": "at 90° to its shortest bond (to Ni)", "isotope": "59Co", "quadrupole_coupling_size_MHz": 11.7, "highest_NQR_line_MHz": 2.35}, "Ni1": {"Vzz_1e21_V_per_m2": -1.23, "asymmetry": 0.73, "isotope": "61Ni", "quadrupole_coupling_size_MHz": 4.82, "highest_NQR_line_MHz": 2.61}, "Ni2": {"Vzz_1e21_V_per_m2": 1.48, "asymmetry": 0.33, "isotope": "61Ni", "quadrupole_coupling_size_MHz": 5.79, "highest_NQR_line_MHz": 2.94}}}, "ground_state": {"method": "r²SCAN", "program": "our DFT code", "energy_above_hull_meV_per_atom": 25, "magnetic_order": "ferromagnetic"}, "notes_on_the_results": {"notes": ["At Co2, a coarser mesh of k-points changes the gradient by 5%.", "By Löwdin's projections, Co1's d orbitals hold 7.77 electrons, and dxy + dx²−y² − (dxz + dyz)/2 − dz² is −0.06, with z along the axis of Vzz; Co3's d orbitals hold 7.77 electrons, and dxy + dx²−y² − (dxz + dyz)/2 − dz² is −0.07, with z along the axis of Vzz; Co6's d orbitals hold 7.76 electrons, and dxy + dx²−y² − (dxz + dyz)/2 − dz² is +0.06, with z along the axis of Vzz. These counts move charge from anions to cations, so they compare only between sites with like neighbours, and to about 0.03 electron. A positive imbalance makes Vzz more positive, but uneven p orbitals, which aren't counted, often outweigh it.", "The gradient at Ni1 and Ni2 is less sure than the known error says. In our repeats of gradients over 0.3 × 10²¹ V/m² that passed our other checks, our DFT code's and VASP's sizes differed by over a quarter at 17 of 48 sites of Ni and 12 of 44 of Ir, against 4% of all others.", "At Ni1 and Ni2, a coarser mesh of k-points may change the gradient by up to a quarter, or by 0.04 × 10²¹ V/m² where it is small.", "Where the asymmetry is near 1, Vzz's sign and axis say little."]}, "run_times": {"this_property": ["Our DFT code, r²SCAN single point with electric field gradients, 2 runs (16 atoms, spin-polarised): 2.1 min (504 k-points) and 5.0 min (1,152 k-points) on 16 vCPUs (AMD EPYC).", "Our DFT code, r²SCAN single point (16 atoms, 504 k-points, spin-polarised): 3.0 min on 16 vCPUs (AMD EPYC).", "Together these used 2.7 vCPU-hours."]}}